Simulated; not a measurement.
{"formula": "PbCdI4", "space_group": "C2/m", "property": "band gap", "method": {"name": "HSE06, without phonons or spin–orbit coupling, but for the values that name the coupling", "program": "dft", "known_error": "In our tests on ten halides of Tl or Pb, HSE06 without spin–orbit coupling missed the measured gap by 0.3 eV on average, either way."}, "notes": ["The change that spin–orbit coupling makes to the gap is from HSE06 made self-consistent with it.", "In our tests on five halides of Tl or Pb, HSE06's gap with the coupling was 0.4 to 1.0 eV narrower than the measured one.", "Coordinates of k are in the reciprocal axes of the conventional cell."], "values": {"band_gap_eV": 2.79, "gap_type": "indirect", "valence_top_at": "zone-boundary point k = (0, 0, 0.5)", "conduction_bottom_at": "Γ", "least_direct_gap_eV": 3.29, "least_direct_gap_at": "zone-boundary point k = (0, 0, 0.5)", "band_gap_with_spin_orbit_eV": 2.57, "least_direct_gap_with_spin_orbit_eV": 2.66}, "structure": {"cell": {"a": 15.826, "b": 4.379, "c": 7.738, "beta": 118.32}, "sites": [["Pb", "2a", 0, 0, 0], ["Cd", "2d", 0, 0.5, 0.5], ["I", "4i", 0.1258, 0, 0.7733], ["I", "4i", 0.3697, 0, 0.6823]], "relaxed_in": "r²SCAN+rVV10", "starting_structure": "a calculated one, made by putting other elements into a structure from the Materials Project or the Crystallography Open Database and relaxing it with the learned potential PET-OMat"}, "ground_state": {"method": "r²SCAN+rVV10", "program": "dft", "energy_above_hull_meV_per_atom": 16, "band_gap_eV": 2.36, "band_gap_with_spin_orbit_eV": 2.21, "magnetic_order": "none"}, "run_times": {"this_property": ["HSE06 single point with band energies, 2 runs (6 atoms): 9 s (16 k-points, bands at 2 k-points) and 14 s (48 k-points, bands at 4 k-points) on 16 vCPUs (Intel Xeon).", "HSE06+SOC single point with band energies (6 atoms, 16 k-points, bands at 2 k-points): 50 s on 16 vCPUs (AMD EPYC).", "Together these used 19 vCPU-minutes."]}}